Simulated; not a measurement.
{"formula": "Hf2Pd5Pt5", "space_group": "C2/m", "property": "optical response and colour of a metal", "method": {"name": "r²SCAN", "program": "dft", "known_error": "In our tests on 21 metals, its reflectance near 633 nm missed the measured one by 4 percentage points in the median, but by 19 to 28 in copper, TiN and AuAl₂, and in an earlier test by 38 in VN."}, "notes": ["The spectrum is that of independent particles, without local fields or spin–orbit coupling. The free electrons' damping isn't calculated, but taken as 0.1 eV. The transitions between bands are smeared by 0.1 eV, and their lifetimes, which would smooth peaks and dips, are left out.", "A reflectance is a flat surface's at normal incidence, and the colour is that of its mirror reflection in daylight. They and ε are means over polarisations. The film is free-standing and has that mean ε, and the sunlight is AM1.5G. The sphere is far smaller than the wavelength, and a value for a range is a mean over photon energy.", "The lowest plasmon is taken as the first energy at which ε₁ rises through zero with an ε₂ under 2, or under 5 if that zero is sharp. The strongest peak of energy loss can lie far higher. Over 8 eV ε₁ often grazes zero, so the plasmon can be many eV wide, and another zero could have counted. Its energy hasn't been tested against measurement."], "structure": {"cell": {"a": 11.876, "b": 3.951, "c": 8.922, "beta": 115.72}, "sites": [["Hf", "4i", 0.0841, 0, 0.7529], ["Pd", "2a", 0, 0, 0], ["Pd", "4i", 0.1675, 0, 0.5009], ["Pd", "4i", 0.2538, 0, 0.2529], ["Pt", "2d", 0, 0.5, 0.5], ["Pt", "4i", 0.334, 0, 0.9963], ["Pt", "4i", 0.4185, 0, 0.7474]], "relaxed_in": "r²SCAN", "starting_structure": "a calculated one from the Alexandria database"}, "values": {"unscreened_plasma_energy_of_free_electrons_eV": 3.42, "least_unscreened_plasma_energy_over_polarisations_eV": 3.17, "polarisation_of_plasmon_and_onset": "in the direction in which the crystal conducts best", "lowest_plasmon_eV": 23.08, "interband_onset_eV": null, "reflectance_percent": {"450 nm": 56, "550 nm": 56, "633 nm": 57, "650 nm": 58}, "permittivity_at_633_nm": {"ε1": -0.13, "ε2": 25}, "interband_ε2": {"0.5 eV": 72, "0.75 eV": 52, "1 eV": 46, "1.25 eV": 36, "1.5 eV": 32, "2 eV": 24, "3 eV": 19, "5 eV": 8.8}, "plasmonic_quality_−ε1/ε2_at_633_nm": 0.01, "colour_CIELAB": {"L*": 80, "a*": 1, "b*": 0, "C*": 1}, "sunlight_absorbed_by_an_opaque_piece_percent": 39, "daylight_through_a_10_nm_film_percent": 18, "width_of_hyperbolic_range_eV": 0.0, "absorption_of_a_small_sphere_in_water_um2_per_um3": {"400 to 700 nm": 12, "700 to 1350 nm": 4.1}, "mean_interband_ε2_from_800_to_2500_nm": 45}, "ground_state": {"method": "r²SCAN", "program": "dft", "energy_above_hull_meV_per_atom": 19, "magnetic_order": "none"}, "notes_on_the_results": {"notes": ["The free electrons' plasma energy is 3.42 eV (3.6 perpendicular to the ab plane, 3.5 along b and 3.2 along a). The plasmon is given for light polarised in the direction in which the crystal conducts best. That polarisation's ε₁ first rises through zero at 2.03 eV, but with an ε₂ of 22 that is too damped to count as a plasmon. The lowest zero that is sharp, or has little loss, is the plasmon at 23.08 eV.", "For light polarised in the direction in which the crystal conducts best, the ε₂ of the transitions between bands is already over 1 at 0.3 eV, the lowest energy that is looked at, so no onset is given. A clear window, in which it stays under 1 just above the plasmon, is looked for only where the plasmon lies under 5 eV.", "At 633 nm, by axis, ε is −2.1 + 25i along b, −1.7 + 23i along c and 3.4 + 27i perpendicular to the bc plane. Depending on the polarisation, the reflectance runs from 56 to 58%, a contrast of 2 points.", "The absorption of a small sphere of it in water has no strong, clear peak between 0.5 and 5 eV, but rises to 61 μm² per μm³ by 5 eV. The sphere's plasmon needs ε₁ near −3.5 and a small ε₂.", "From 0.79 eV to 2.70 eV, ε₁ is negative for one polarisation and positive for another. But to count as hyperbolic it has to be larger in size than ε₂ in both, and no such range is 0.05 eV wide. Within that stretch it comes nearest at 1.40 eV, where ε is −7.3 + 32i perpendicular to the ab plane and 6.9 + 36i along a."]}, "run_times": {"this_property": ["r²SCAN single point with independent-particle optics (12 atoms, 400 k-points, 234 bands, k·p interpolation between the k-points): 2.7 min on 16 vCPUs (AMD EPYC)."]}}